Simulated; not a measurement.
{"formula": "Li5La5Si4N12", "space_group": "P-4b2", "property": "point defect", "of": {"defect": "N vacancy", "site": ["N", "8i", 0.0301, 0.3325, 0.8051]}, "method": {"name": "r²SCAN supercell at one k-point, searched from several starting structures in PBEsol, corrected for its size, and set against HSE06's band edges", "program": "VASP 6.6.1, with our DFT code for the band edges and the permittivity, and pydefect 0.10.1 for the correction", "known_error": "Seven anion vacancies' levels were 0.6 eV from measured ones on average; formation energies were 0.5 eV off for Schottky and Frenkel pairs, nearly all in halides, and a like calculation of neutral oxygen vacancies was 0.8 eV off."}, "notes": ["The remaining notes are on the crystal's structure and ground state.", "The gap in r²SCAN is typically 20 to 30% too narrow, by our tests."], "caution": "Some of these results are doubtful; see the notes after them.", "values": {"host_band_gap_eV": 3.54, "stable_charges": [3, 2, 1, 0], "transition_levels": [{"charges": "+3/+2", "above_valence_band_eV": 0.97, "below_conduction_band_eV": 2.57}, {"charges": "+2/+1", "above_valence_band_eV": 1.35, "below_conduction_band_eV": 2.19}, {"charges": "+1/0", "above_valence_band_eV": 3.02, "below_conduction_band_eV": 0.52}], "formation_energy_with_fermi_level_at_valence_band_top_eV": {"+3": -3.58, "+2": -2.61, "+1": -1.27, "0": 1.75, "-1": 5.29}, "formation_energy_with_fermi_level_in_mid_gap_eV": 0.5, "growth_for_these_energies": {"favours_the_defect": "most", "chemical_potentials_from_elements_at_0_K_eV": {"N": -2.33}, "in_equilibrium_with": ["solid LaN from our own calculations", "solid Li₂₁Si₅ from the Materials Project", "solid Li₁₂La₁₁Si₁₆ (structure by analogy)"]}, "opposite_growth": {"chemical_potentials_from_elements_at_0_K_eV": {"N": -1.03}, "in_equilibrium_with": ["N₂ gas at 1000 K and 1 bar"], "adds_to_formation_energy_eV": 1.3}, "unpaired_electrons": {"+3": 0, "+2": 1, "+1": 0, "0": 1}, "capture_of_a_carrier": {"charge_before": 2, "captures": "electron", "zero_phonon_line_eV": 2.19, "relaxation_energy_eV": 0.8, "mean_phonon_energy_meV": 60, "huang_rhys_factor": 13.2, "classical_barrier_to_nonradiative_capture_eV": 0.61, "emission_peak_if_radiative_eV": 1.4, "emission_width_at_300_K_eV": 0.57}}, "structure": {"cell": {"a": 11.043, "c": 5.586}, "sites": [["Li", "2c", 0, 0.5, 0], ["Li", "8i", 0.1153, 0.293, 0.1443], ["La", "2d", 0, 0.5, 0.5], ["La", "8i", 0.1178, 0.8773, 0.2672], ["Si", "8i", 0.1105, 0.7323, 0.7628], ["N", "4g", 0.2128, 0.7128, 0], ["N", "4h", 0.1722, 0.6722, 0.5], ["N", "8i", 0.0301, 0.3325, 0.8051], ["N", "8i", 0.1062, 0.8909, 0.734]], "relaxed_in": "r²SCAN", "starting_structure": "a calculated one from the Materials Project"}, "ground_state": {"method": "r²SCAN", "program": "our DFT code", "energy_above_hull_meV_per_atom": 0, "magnetic_order": "none"}, "notes_on_the_results": {"notes": ["Charges from +3 to −1 were calculated, in a supercell of 104 atoms whose images lie 11.2 Å apart. There, at one mean-value k-point, away from Γ, VASP relaxed 14 defect structures with PBEsol, and then, with r²SCAN, the best at each charge that the defect held. A relaxation stops, often at its first step in the second functional, once it is predicted to gain under 4 meV more in the first or 8 meV in the second, and that gain is counted. One that runs out of steps may have up to 50 meV left. The size correction (after Kumagai and Oba) uses a static permittivity of 17.3 to 18.5 by axis. Of three sites it is on the one that is lowest at a charge of +3, by 0.20 and 0.52 eV in PBEsol. Its other charges were started only there, and on another site its levels may differ. Of the four sites that N has, only three were calculated.", "Aligned by the mean electrostatic potential, HSE06's valence-band top lies 0.54 eV below r²SCAN's, and its conduction-band bottom 0.11 eV above r²SCAN's, whose gap is 2.89 eV with the supercell's settings. Unless it is said below, a deep level stays put while those edges move, so its depth changes by that edge's shift.", "No negative state was found to be stable in the gap (though −1 misses by under 0.01 eV).", "At a charge of +3, its nearest Si (at first 1.73 Å away) moves about 0.45 Å outwards, and its nearest Li (at first 2.06 Å away) moves about 0.3 Å outwards. At a charge of +2, with one unpaired electron and 72% of the atoms' spin on one Si, three N and two La, its nearest Si (at first 1.73 Å away) moves about 0.15 Å outwards, and its nearest Li (at first 2.06 Å away) moves about 0.2 Å outwards. At a charge of +1, its nearest Si (at first 1.73 Å away) moves about 0.05 Å inwards, and its nearest Li (at first 2.06 Å away) moves about 0.15 Å outwards. At a charge of 0, with one unpaired electron and 44% of the atoms' spin on three La, its nearest Si (at first 1.73 Å away) moves about 0.05 Å inwards, and its nearest Li (at first 2.06 Å away) moves about 0.15 Å outwards.", "At a charge of +2 the defect can capture an electron from the conduction-band bottom, which frees 2.19 eV. The atoms then move, by 2.0 amu^½ Å in mass-weighted distance, and give 0.80 eV to phonons, so the emission peaks at 1.40 eV. Of that relaxation, 0.23 eV is the correction for the cell's size, mostly for the ions' polarisation beyond it. The motion and its forces are only those within the cell. By the forces that set off that motion, the phonons' mean energy is 60 meV, and so the Huang–Rhys factor is 13. That makes the band 0.52 eV wide at half its height in the cold, and 0.57 eV at 300 K. The two states' parabolas cross 0.61 eV up, which is the classical barrier to capture without light. Any error in HSE06's gap passes into these energies. Stiff modes rule the phonons' mean energy, so the Huang–Rhys factor is a lower bound. In our tests in GaN, this method's emission peaks were 0.15 to 0.9 eV too low.", "Much of the conduction-band bottom lies on La, whose 4f levels r²SCAN misplaces, so the defect's levels are less sure than usual.", "N₂ is taken as no richer than at 1000 K and 1 bar, and all else is at 0 K. With the Fermi level less than 1.31 eV above the valence-band top its energy is below zero, so it would form until it had pushed the Fermi level back.", "At a charge of −1, where it isn't stable, the last carriers may be the band's own, which only so small a cell holds near the defect. HSE06 often makes so wide a gap too narrow, by a few tenths of an eV or, in the widest, by over 2 eV, so levels may lie further from one edge or both than is given, and one just inside the true gap may be missed. The edges' error also passes into the formation energies of charged states, and of those with a shallow or localised carrier."]}, "run_times": {"this_property": ["Our DFT code, r²SCAN single point (52 atoms, 12 k-points): 20 s on 4 vCPUs (Intel Xeon).", "Our DFT code, HSE06 single point with band energies (52 atoms, 12 k-points, bands at 2 k-points): 3.7 min on 32 vCPUs (Intel Xeon).", "Our DFT code, r²SCAN single point with band energies (52 atoms, 32 k-points, bands at 4 k-points): 20 s on 16 vCPUs (Intel Xeon).", "Our DFT code, r²SCAN DFPT Γ-point phonons, permittivity and Born charges with their ground state (52 atoms, 24 k-points, further k-points of its own for the field's response): 1.8 min on 16 vCPUs (AMD EPYC).", "pydefect, finite-size charge corrections, 18 runs: 2 to 4 s each on 4 vCPUs, summing to 49 s.", "Its runs, timed or not, include those on the perfect crystal, and any on an element, but not those behind its hull of competing phases."]}}